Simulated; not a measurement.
{"formula": "SrLaPd2Ge4", "space_group": "Amm2", "property": "optical response and colour of a metal", "method": {"name": "r²SCAN", "program": "dft", "known_error": "In our tests on 21 metals, its reflectance near 633 nm missed the measured one by 4 percentage points in the median, but by 19 to 28 in copper, TiN and AuAl₂, and in an earlier test by 38 in VN."}, "notes": ["The spectrum is that of independent particles, without local fields or spin–orbit coupling. The free electrons' damping isn't calculated, but taken as 0.1 eV. The transitions between bands are smeared by 0.1 eV, and their lifetimes, which would smooth peaks and dips, are left out.", "A reflectance is a flat surface's at normal incidence, and the colour is that of its mirror reflection in daylight. They and ε are means over polarisations. The film is free-standing and has that mean ε, and the sunlight is AM1.5G. The sphere is far smaller than the wavelength, and a value for a range is a mean over photon energy.", "r²SCAN misplaces the f levels of La, so the transitions from or to them are unreliable.", "The lowest plasmon is taken as the first energy at which ε₁ rises through zero with an ε₂ under 2, or under 5 if that zero is sharp. The strongest peak of energy loss can lie far higher. Over 8 eV ε₁ often grazes zero, so the plasmon can be many eV wide, and another zero could have counted. Its energy hasn't been tested against measurement."], "values": {"unscreened_plasma_energy_of_free_electrons_eV": 4.65, "least_unscreened_plasma_energy_over_polarisations_eV": 2.86, "polarisation_of_plasmon_and_onset": "along a", "lowest_plasmon_eV": 12.86, "interband_onset_eV": null, "reflectance_percent": {"450 nm": 46, "550 nm": 45, "633 nm": 49, "650 nm": 49}, "permittivity_at_633_nm": {"ε1": -0.6, "ε2": 13}, "interband_ε2": {"0.5 eV": 53, "0.75 eV": 33, "1 eV": 22, "1.25 eV": 15, "1.5 eV": 14, "2 eV": 13, "3 eV": 10, "5 eV": 7.7}, "plasmonic_quality_−ε1/ε2_at_633_nm": 0.05, "colour_CIELAB": {"L*": 73, "a*": 4, "b*": 1, "C*": 4}, "sunlight_absorbed_by_an_opaque_piece_percent": 44, "daylight_through_a_10_nm_film_percent": 35, "width_of_hyperbolic_range_eV": 0.0, "absorption_of_a_small_sphere_in_water_um2_per_um3": {"400 to 700 nm": 20, "700 to 1350 nm": 7.9}, "mean_interband_ε2_from_800_to_2500_nm": 25}, "structure": {"cell": {"a": 4.312, "b": 4.456, "c": 17.852}, "sites": [["Sr", "2a", 0, 0, 0], ["La", "2b", 0.5, 0, 0.2154], ["Pd", "2a", 0, 0, 0.783], ["Pd", "2b", 0.5, 0, 0.427], ["Ge", "2a", 0, 0, 0.3551], ["Ge", "2a", 0, 0, 0.6454], ["Ge", "2b", 0.5, 0, 0.5681], ["Ge", "2b", 0.5, 0, 0.8562]], "relaxed_in": "r²SCAN", "starting_structure": "a calculated one from the Open Quantum Materials Database"}, "ground_state": {"method": "r²SCAN", "program": "dft", "energy_above_hull_meV_per_atom": 22, "magnetic_order": "none"}, "notes_on_the_results": {"notes": ["The free electrons' plasma energy is 4.65 eV (5.6 along a, 5.0 along b and 2.9 along c). The plasmon is given for light polarised along a, where the crystal conducts best. That polarisation's ε₁ first rises through zero at 2.31 eV, but with an ε₂ of 13 that is too damped to count as a plasmon. The lowest zero that is sharp, or has little loss, is the plasmon at 12.86 eV.", "For light polarised along a, the ε₂ of the transitions between bands is already over 1 at 0.3 eV, the lowest energy that is looked at, so no onset is given. A clear window, in which it stays under 1 just above the plasmon, is looked for only where the plasmon lies under 5 eV.", "At 633 nm, by axis, ε is −4.3 + 13i along a, −1.6 + 11i along b and 4.1 + 15i along c. Depending on the polarisation, it reflects 55% along a, 47% along b and 45% along c, a contrast of 9 points by the unrounded values.", "The absorption of a small sphere of it in water has no strong, clear peak between 0.5 and 5 eV, but rises to 56 μm² per μm³ by 5 eV. The sphere's plasmon needs ε₁ near −3.5 and a small ε₂.", "From 2.62 eV to 5.46 eV, ε₁ is negative for one polarisation and positive for another, and that is the widest of several such stretches. But to count as hyperbolic it has to be larger in size than ε₂ in both, and no such range is 0.05 eV wide. Within that stretch it comes nearest at 3.08 eV, where ε is −3.0 + 9.2i along a, 0.97 + 8.9i along b and 3.4 + 12i along c."]}, "run_times": {"this_property": ["r²SCAN single point with independent-particle optics (8 atoms, 360 k-points, 180-point k-mesh for the optics, 134 bands, k·p interpolation between the k-points): 1.9 min on 4 vCPUs (AMD EPYC)."]}}